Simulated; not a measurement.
{"formula": "La2Pt4BiSb3", "space_group": "P-4m2", "property": "Bader charges", "method": {"name": "r²SCAN, with Bader's analysis of the density", "program": "our DFT code", "known_error": "In our tests on over 100 crystals, our DFT code's and VASP's mean charges of an element differed by 0.01 e in the median, and by about 0.3 e at most, in perchlorates, where our DFT code's match a calculation with all the electrons."}, "notes": ["Sites are numbered by element in the order of the structure's list, and are given only where an element's atoms differ by 0.05 e or more.", "A Bader charge is not an oxidation state: in a salt it's usually smaller, and in an alloy it also counts how the atoms share the space.", "Our own script averages the atoms' charges, and gives any maximum of the density on a bond between two like atoms of a non-metal or metalloid to those atoms.", "Electrons between the atoms, as in an electride, count as an atom's unless the density has a maximum there.", "The values leave out spin–orbit coupling."], "values": {"mean_charges_e": {"La": 1.66, "Pt": -1.12, "Bi": 0.37, "Sb": 0.27}, "charges_of_unlike_sites_e": {"Pt1": -1.04, "Pt2": -1.04, "Pt3": -1.2, "Sb1": 0.2, "Sb2": 0.3}, "mean_basin_volumes_Å3": {"La": 23.3, "Pt": 24.7, "Bi": 23.5, "Sb": 22.1}}, "structure": {"cell": {"a": 4.725, "c": 10.538}, "sites": [["La", "2g", 0, 0.5, 0.2309], ["Pt", "1a", 0, 0, 0], ["Pt", "1b", 0.5, 0.5, 0], ["Pt", "2g", 0, 0.5, 0.6311], ["Bi", "1c", 0.5, 0.5, 0.5], ["Sb", "1d", 0, 0, 0.5], ["Sb", "2g", 0, 0.5, 0.8761]], "relaxed_in": "r²SCAN", "starting_structure": "a calculated one from the Alexandria database"}, "ground_state": {"method": "r²SCAN", "program": "our DFT code", "energy_above_hull_meV_per_atom": 50, "magnetic_order": "none"}, "run_times": {"this_property": ["Our DFT code, r²SCAN single point with Bader charges (10 atoms, 384 k-points): 45 s on 4 vCPUs (AMD EPYC)."]}}